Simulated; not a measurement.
{"material": "MoP2", "space_group": "Cmc2_1 (36)", "method": "Plane-wave PAW DFT in our DFT code, on a perfect, fully ordered crystal, which may really be disordered, or stable only at another pressure or temperature. The main method, r²SCAN, relaxed it at 0 K within its space group, and searched its primitive cell for a lower electronic or magnetic state. Its Fermi surface is in r²SCAN, PBEsol, LAK (the meta-GGA of Lebeda, Aschebrock and Kümmel), HSE06 and r²SCAN with spin–orbit coupling, all from that structure and any moments, with no further search. Spin–orbit coupling is left out unless it's named. The interpolated bands were cut into sheets at a row of energies, for a thermal mean at 295 K, and Chambers's formula was summed over the electrons' semiclassical orbits on them, without magnetic breakdown. Except in any section on phonons, the scattering isn't calculated. Every state is assumed to have either the same mean free path λ or the same relaxation time, whose size then cancels from the weak-field Hall coefficient.", "definitions": "The Hall tensor R is that of E = (R B) × J, and is negative for electrons. Its mean is a third of its trace. The Hall density is 1/|eR|, from that mean, and counts the carriers only for a single round pocket. ρλ is the resistivity times an equal path, and its mean is that of the mean conductivity. The Hall mobility is the size of the mean R over the mean resistivity, so in an anisotropic metal it mixes directions. It's left out where the anisotropy is extreme, or puts it above the mobility for every choice of axes. The ballistic conductance is per area of the named plane. x lies along a, y in the plane of a and b, and z at right angles to both.", "tests": "Our tests, as shares of a Hall tensor's largest component (or of 0.5e-10 m³/C, if that is more), for assumed scattering: in the main method, finer meshes and sheets moved about 4,000 metals' tensors at 0 K by a median 0.3%, about one in 100 by over 10%, and the worst by 56%. Our own sum over the triangles stands in for the orbits where the usual sheets failed, where ρλ differs over tenfold between directions, or where the tensors at 0 and 295 K lie very far apart. In PBEsol, VASP with BoltzTraP2 repeated 131 cells of up to 8 atoms within a median 2.5% for equal paths and 5% for equal times, though a tenth were over about 20% off, and the worst 73%. The finer settings moved the mean transverse magnetoresistance at 100 T nm by a median 0.3% of itself and up to 20%, where it's over 0.001%. HSE06's k-mesh is twice as coarse as the others', and neither it nor the phonons' meshes were tested.", "lab_check": "Our Hall coefficients missed their lab check, which was fixed beforehand for equal paths. In 15 nonmagnetic compounds at room temperature, two of them silicides and none an aluminide, the main method's differed from the measured ones by a median 59%, with one sign wrong, and 5 of 14 elements' signs were wrong too. For equal times the compounds' differed by 57%, with no sign wrong. With the phonons' own scattering they differed by 39%, with no sign wrong, in the 14 that gave a value. Most of the measurements are of films or were read off figures, and three doubtful ones were left out. Other studies of three of our worst misses, which we looked for only afterwards, differ from those used by up to tenfold and lie nearer to ours, so these figures may overstate our errors up to twofold.", "series": ["The Mo–P system: Hall coefficients"], "doubts": ["Some of these results are doubtful; see the notes after them."], "with_the_phonons'_scattering": {"method": "The linearised Boltzmann equation was solved at 295 K, at each functional's own 0 K lattice and without spin–orbit coupling, with harmonic phonons and their couplings from density-functional perturbation theory. It leaves out thermal expansion, anharmonicity, defects and all other scattering. The mean free path is ρλ over the resistivity, averaged over three axes.", "by_method": {"r²SCAN": {"Hall_coefficient_1e-10_m3_C": {"field along a": -33.4, "field along b": -6.86, "field along c": -28.8, "mean": -23.0}, "resistivity_uohm_cm": {"along a": 45.0, "along b": 53.4, "along c": 28.6, "mean": 39.5}, "mean_free_path_nm": 13.0, "Hall_mobility_cm2_V_s": 58.0, "cell_lengths_A": [3.162, 11.199, 5.0]}}, "the_resistivity's_lab_check": "This method missed its lab check. At room temperature the main method differed from the measured phonon-limited resistivities of 10 compounds by a factor of 1.6 on average (7 too low). Studies of one compound can differ by 70%. It differed from 16 less certain values, most of which include defects' resistance, by a factor of 1.9 on average (15 too low)."}, "Hall_coefficient_at_295_K_for_assumed_scattering_1e-10_m3_C": {"r²SCAN": {"equal_mean_free_paths": {"field along a": -14.1, "field along b": 7.49, "field along c": -20.5, "mean": -9.02}, "equal_relaxation_times": {"field along a": -29.7, "field along b": -8.03, "field along c": -29.6, "mean": -22.4}}, "PBEsol": {"equal_mean_free_paths": {"field along a": -12.9, "field along b": 6.32, "field along c": -19.6, "mean": -8.73}, "equal_relaxation_times": {"field along a": -27.1, "field along b": -6.07, "field along c": -26.0, "mean": -19.7}}, "LAK": {"equal_mean_free_paths": {"field along a": -15.0, "field along b": 8.66, "field along c": -21.6, "mean": -9.34}, "equal_relaxation_times": {"field along a": -32.6, "field along b": -10.5, "field along c": -33.6, "mean": -25.6}}, "HSE06": {"equal_mean_free_paths": {"field along a": -24.8, "field along b": 15.5, "field along c": -36.1, "mean": -15.1}, "equal_relaxation_times": {"field along a": -58.9, "field along b": -23.9, "field along c": -64.3, "mean": -49.0}}, "r²SCAN with spin–orbit coupling": {"equal_mean_free_paths": {"field along a": -14.0, "field along b": 7.48, "field along c": -20.5, "mean": -8.98}, "equal_relaxation_times": {"field along a": -29.6, "field along b": -7.97, "field along c": -29.5, "mean": -22.4}}}, "its_mean_for_equal_paths": {"sign": "All 5 methods with a value have it negative, though they share that assumption.", "range_across_methods_1e-10_m3_C": 6.37, "as_percent_of_their_mean_size": 62.0}, "from_that_mean": {"r²SCAN": {"sign": "as of electrons", "Hall_density_1e22_per_cm3": 0.692, "Hall_density_per_atom": 0.102, "Hall_mobility_for_each_nm_of_path_cm2_V_s": 1.87}, "PBEsol": {"sign": "as of electrons", "Hall_density_1e22_per_cm3": 0.715, "Hall_density_per_atom": 0.106, "Hall_mobility_for_each_nm_of_path_cm2_V_s": 1.91}, "LAK": {"sign": "as of electrons", "Hall_density_1e22_per_cm3": 0.669, "Hall_density_per_atom": 0.0987, "Hall_mobility_for_each_nm_of_path_cm2_V_s": 1.84}, "HSE06": {"sign": "as of electrons", "Hall_density_1e22_per_cm3": 0.412, "Hall_density_per_atom": 0.0608, "Hall_mobility_for_each_nm_of_path_cm2_V_s": 2.23}, "r²SCAN with spin–orbit coupling": {"sign": "as of electrons", "Hall_density_1e22_per_cm3": 0.695, "Hall_density_per_atom": 0.103, "Hall_mobility_for_each_nm_of_path_cm2_V_s": 1.87}}, "by_band_in_r²SCAN_for_equal_paths": {"about": "The bands near the Fermi level, upwards in energy, but for those with next to no part. Two that a screw axis sticks together on a face of the zone count as one.", "bands": [{"percent_of_the_conductivity": 46.7, "part_of_the_mean_Hall_coefficient_1e-10_m3_C": 6.5}, {"percent_of_the_conductivity": 53.3, "part_of_the_mean_Hall_coefficient_1e-10_m3_C": -15.5}]}, "magnetoresistance": {"about": "The rise of the resistivity in a field, in % and to no finer than 0.001, for equal paths. It depends only on the field times the path. A mean is over fields and currents along x, y and z. These values have no lab check.", "transverse_mean": {"r²SCAN": {"100 T nm": 0.47, "1000 T nm": 27.0}, "PBEsol": {"100 T nm": 0.5, "1000 T nm": 27.0}, "LAK": {"100 T nm": 0.47, "1000 T nm": 27.0}, "HSE06": {"100 T nm": 0.66, "1000 T nm": 38.0}, "r²SCAN with spin–orbit coupling": {"100 T nm": 0.48, "1000 T nm": 27.0}}, "longitudinal_mean": {"r²SCAN": {"100 T nm": 0.072, "1000 T nm": 3.8}, "PBEsol": {"100 T nm": 0.079, "1000 T nm": 4.2}, "LAK": {"100 T nm": 0.069, "1000 T nm": 3.7}, "HSE06": {"100 T nm": 0.09, "1000 T nm": 4.0}, "r²SCAN with spin–orbit coupling": {"100 T nm": 0.073, "1000 T nm": 3.9}}, "in_r²SCAN_at_100_T_nm": {"field along x": {"current along x": 0.039, "current along y": 0.43, "current along z": 0.14}, "field along y": {"current along x": 0.78, "current along y": 0.14, "current along z": 0.64}, "field along z": {"current along x": 0.29, "current along y": 0.57, "current along z": 0.039}}}, "Fermi_surface": {"r²SCAN": {"rho_lambda_1e-16_ohm_m2": {"along a": 44.0, "along b": 91.8, "along c": 34.9, "mean": 48.1}, "mean_speed_1e5_m_s": 4.32, "ballistic_conductance_1e15_S_m2": {"(001)": 0.184, "(100)": 0.165, "(010)": 0.0916, "(110)": 0.162, "(101)": 0.168, "(011)": 0.178, "(111)": 0.166}}, "PBEsol": {"rho_lambda_1e-16_ohm_m2": {"along a": 40.9, "along b": 85.9, "along c": 33.6, "mean": 45.6}, "mean_speed_1e5_m_s": 4.19, "ballistic_conductance_1e15_S_m2": {"(001)": 0.193, "(100)": 0.177, "(010)": 0.0977, "(110)": 0.173, "(101)": 0.178, "(011)": 0.187, "(111)": 0.175}}, "LAK": {"rho_lambda_1e-16_ohm_m2": {"along a": 47.2, "along b": 97.5, "along c": 36.1, "mean": 50.7}, "mean_speed_1e5_m_s": 4.3, "ballistic_conductance_1e15_S_m2": {"(001)": 0.176, "(100)": 0.154, "(010)": 0.0865, "(110)": 0.151, "(101)": 0.159, "(011)": 0.17, "(111)": 0.157}}, "HSE06": {"rho_lambda_1e-16_ohm_m2": {"along a": 62.8, "along b": 144.0, "along c": 47.1, "mean": 68.0}, "mean_speed_1e5_m_s": 4.38, "ballistic_conductance_1e15_S_m2": {"(001)": 0.134, "(100)": 0.116, "(010)": 0.0614, "(110)": 0.113, "(101)": 0.12, "(011)": 0.128, "(111)": 0.118}}, "r²SCAN with spin–orbit coupling": {"rho_lambda_1e-16_ohm_m2": {"along a": 44.0, "along b": 91.7, "along c": 34.9, "mean": 48.1}, "mean_speed_1e5_m_s": 4.31, "ballistic_conductance_1e15_S_m2": {"(001)": 0.184, "(100)": 0.165, "(010)": 0.0917, "(110)": 0.162, "(101)": 0.168, "(011)": 0.178, "(111)": 0.166}}}, "at_0_K": {"Hall_coefficient_1e-10_m3_C": {"r²SCAN": {"equal_mean_free_paths": {"field along a": -14.1, "field along b": 7.46, "field along c": -20.5, "mean": -9.04}, "equal_relaxation_times": {"field along a": -30.0, "field along b": -8.01, "field along c": -29.7, "mean": -22.6}}, "PBEsol": {"equal_mean_free_paths": {"field along a": -13.0, "field along b": 6.29, "field along c": -19.5, "mean": -8.73}, "equal_relaxation_times": {"field along a": -27.4, "field along b": -6.05, "field along c": -26.1, "mean": -19.8}}, "LAK": {"equal_mean_free_paths": {"field along a": -15.1, "field along b": 8.63, "field along c": -21.6, "mean": -9.36}, "equal_relaxation_times": {"field along a": -33.0, "field along b": -10.5, "field along c": -33.7, "mean": -25.7}}, "HSE06": {"equal_mean_free_paths": {"field along a": -25.7, "field along b": 16.0, "field along c": -36.5, "mean": -15.4}, "equal_relaxation_times": {"field along a": -59.7, "field along b": -23.9, "field along c": -64.8, "mean": -49.5}}, "r²SCAN with spin–orbit coupling": {"equal_mean_free_paths": {"field along a": -14.0, "field along b": 7.45, "field along c": -20.4, "mean": -9.0}, "equal_relaxation_times": {"field along a": -29.9, "field along b": -7.94, "field along c": -29.6, "mean": -22.5}}}, "largest_change_of_a_component_with_finer_meshes_and_sheets_in_r²SCAN": {"equal_mean_free_paths": {"1e-10_m3_C": 0.025, "percent_of_the_largest_component": 0.1}, "equal_relaxation_times": {"1e-10_m3_C": 0.056, "percent_of_the_largest_component": 0.2}}}, "copper_calculated_likewise": {"Hall_coefficient_at_295_K_1e-10_m3_C": {"with_the_phonons'_scattering": {"r²SCAN": -0.399, "PBEsol": -0.389, "RPBE": -0.477}, "equal_mean_free_paths": {"r²SCAN": -0.357, "PBEsol": -0.358, "LAK": -0.35, "HSE06": -0.375}, "equal_relaxation_times": {"r²SCAN": -0.452, "PBEsol": -0.453, "LAK": -0.444, "HSE06": -0.472}}, "transverse_magnetoresistance_at_100_T_nm_percent": {"r²SCAN": 0.027, "PBEsol": 0.027, "LAK": 0.027, "HSE06": 0.028}}, "structure_in_r²SCAN": {"conventional_cell": {"lengths_A": [3.1623, 11.1987, 5.0001], "angles_deg": [90.0, 90.0, 90.0]}, "primitive_vectors_A": [[1.5812, -5.5994, 0.0], [1.5812, 5.5994, 0.0], [0.0, 0.0, 5.0001]], "fractional_sites": [["Mo", 0.9066, 0.0934, 0.0], ["Mo", 0.0934, 0.9066, 0.5], ["P", 0.7005, 0.2995, 0.1968], ["P", 0.2995, 0.7005, 0.6968], ["P", 0.5689, 0.4311, 0.8809], ["P", 0.4311, 0.5689, 0.3809]]}, "notes_on_the_results": {"doubts": ["For a field along at least one axis, the Hall coefficient's sign depends on the scattering.", "In r²SCAN its ρλ differs 2.6-fold between directions, so a polycrystal's Hall coefficient can lie far from this mean."]}, "run_times": ["r²SCAN relaxation of the crystal, with a search for lower electronic states, in our DFT code (6 atoms): 206 s on 32 vCPUs (Intel Xeon).", "r²SCAN Fermi sheets at 295 K, with their orbits in a magnetic field, in our DFT code (6 atoms): 78 s on 16 vCPUs (Intel Xeon).", "r²SCAN Fermi sheets at 0 K, with their orbits in a magnetic field, in our DFT code, 2 runs (6 atoms): 17 to 74 s each on 16 vCPUs (AMD EPYC, Intel Xeon).", "PBEsol Fermi sheets at 295 K, with their orbits in a magnetic field, in our DFT code (6 atoms): 13 s on 16 vCPUs (AMD EPYC).", "PBEsol Fermi sheets at 0 K, with their orbits in a magnetic field, in our DFT code (6 atoms): 29 s on 16 vCPUs (Intel Xeon).", "LAK Fermi sheets at 295 K, with their orbits in a magnetic field, in our DFT code (6 atoms): 24 s on 16 vCPUs (AMD EPYC 9R45).", "LAK Fermi sheets at 0 K, with their orbits in a magnetic field, in our DFT code (6 atoms): 37 s on 16 vCPUs (AMD EPYC 9755).", "HSE06 Fermi sheets at 295 K, with their orbits in a magnetic field, in our DFT code (6 atoms): 70 s on 16 vCPUs (AMD EPYC 9R45).", "HSE06 Fermi sheets at 0 K, with their orbits in a magnetic field, in our DFT code (6 atoms): 60 s on 16 vCPUs (AMD EPYC).", "r²SCAN with spin–orbit coupling Fermi sheets at 295 K, with their orbits in a magnetic field, in our DFT code (6 atoms): 76 s on 16 vCPUs (AMD EPYC).", "r²SCAN with spin–orbit coupling Fermi sheets at 0 K, with their orbits in a magnetic field, in our DFT code (6 atoms): 106 s on 16 vCPUs (Intel Xeon).", "r²SCAN phonons and their Hall coefficient, in our DFT code (6 atoms): 3,144 s on 32 vCPUs (Intel Xeon)."]}